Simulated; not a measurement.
{"formula": "Y5SbP4", "space_group": "R-3m", "property": "relaxed structure and formation energy", "method": {"name": "r²SCAN", "program": "dft", "known_error": "On compounds other than oxides and halides in our tests, it missed measured formation enthalpies by 0.06 eV per atom and volumes by 1.6% on average. Its competing phases and elements may have used any of our builds. Put on one zero, their energies agreed within 0.13 meV per atom in nine of ten, but about one magnetic run in fifty ended in another state."}, "notes": ["A learned potential took the relaxation's first steps, and DFT finished it. No distortion of lower symmetry was looked for, except any that an order of spins or orbitals brings, so the crystal may be unstable against one.", "The values with spin–orbit coupling rest on a further run, with no atom moved. All the others leave it out.", "The hull is built from a list of measured and predicted phases of these elements, in the same method. Most of those were relaxed by a learned potential and then loosely by DFT, which in a few left the potential's cell as it was.", "In our tests the cohesive energies of 22 transition metals missed by 0.4 eV per atom on average, and a compound carries its elements' errors in proportion.", "The states at the Fermi level are averaged over about 0.1 eV.", "A label such as Y1 counts that element's sites, in the structure's order.", "The formation energy is relative to hcp Y (ferromagnetic in r²SCAN, unlike the real metal; the moments lower that metal by about 40 meV per Y atom), rhombohedral Sb and black P (measured enthalpies usually start from red P or else from white P, which lies higher).", "Our list of phases has no other structure of this formula, so none was compared."], "values": {"formation_energy_eV_per_atom": -1.757, "energy_above_hull_meV_per_atom": 20, "cohesive_energy_eV_per_atom": 5.43, "band_gap_eV": 0.0, "states_at_fermi_level_per_eV_per_atom": 0.15, "unenhanced_sommerfeld_coefficient_mJ_per_K2_per_mol_of_atoms": 0.35, "density_g_per_cm3": 4.75, "volume_Å3_per_atom": 24.15, "magnetic_order": "none", "formation_energy_with_spin_orbit_eV_per_atom": -1.759, "band_gap_with_spin_orbit_eV": 0.0, "states_at_fermi_level_with_spin_orbit_per_eV_per_atom": 0.15, "dimensions_of_bonding": 3, "is_polar": false, "nearest_neighbours_Å": {"Y–P": 2.82, "Y–Sb": 3.08}, "neighbours": {"Y1": "6 P at 2.86 Å [YP₆ octahedron]", "Y2": "3 P at 2.82 Å and 3 Sb at 3.08 Å", "Y3": "6 P (3 at 2.84 and 3 at 2.88 Å) [YP₆ octahedron]", "Sb": "6 Y at 3.08 Å [octahedron, angles 83 to 97°]", "P1": "6 Y (3 at 2.82 and 3 at 2.88 Å)", "P2": "6 Y (3 at 2.84 and 3 at 2.86 Å)"}, "shortest_distances_of_other_pairs_Å": {"Y–Y": 3.99}, "lowest_mixture_of_other_formulas": [{"formula": "YP", "space_group": "Fm-3m", "share_of_atoms": 0.8, "formation_energy_eV_per_atom": -1.872, "structure_is_from": "the Materials Project"}, {"formula": "YSb", "space_group": "Fm-3m", "share_of_atoms": 0.2, "formation_energy_eV_per_atom": -1.399, "structure_is_from": "the Materials Project"}], "energy_above_that_mixture_meV_per_atom": 20}, "structure": {"cell": {"a": 4.062, "c": 50.703}, "sites": [["Y", "3a", 0, 0, 0], ["Y", "6c", 0, 0, 0.2059], ["Y", "6c", 0, 0, 0.3971], ["Sb", "3b", 0, 0, 0.5], ["P", "6c", 0, 0, 0.0966], ["P", "6c", 0, 0, 0.3012]], "relaxed_in": "r²SCAN", "before_relaxation": {"source": "a calculated one, made by putting other elements into a structure from the Materials Project or the Crystallography Open Database and relaxing it with the learned potential PET-OMat", "space_group": "R-3m", "cell": {"a": 4.056, "c": 50.596}, "sites": [["Y", "3a", 0, 0, 0], ["Y", "6c", 0, 0, 0.2064], ["Y", "6c", 0, 0, 0.3968], ["Sb", "3b", 0, 0, 0.5], ["P", "6c", 0, 0, 0.0965], ["P", "6c", 0, 0, 0.3012]]}}, "notes_on_the_results": {"notes": ["Through their 6 P, Y1 and Y3 each share edges with 12 Y, and corners with 6 Y (Y–P–Y 178 to 180°). Through its 3 P, Y2 shares edges with 3 Y, and corners with 9 Y (Y–P–Y 92 to 178°). That count leaves out Sb.", "No lower state came from starting with parallel spins.", "Its electrons could fill whole bands, but these overlap the next by at least 1.17 eV."]}, "run_times": {"relaxation_and_ground_state": ["The learned potential PET-MAD, first guess at the structure, which DFT may not use (10 atoms): 28 s on 4 vCPUs (Intel Xeon).", "r²SCAN single point, 5 runs (10 atoms): from 5 s (169 k-points, light settings) to 13 s (400 k-points) on 4 vCPUs, summing to 38 s.", "r²SCAN relaxation (10 atoms, 196 k-points, 5 steps): 13 s on 4 vCPUs (Intel Xeon 6975P-C).", "r²SCAN single point with band energies (10 atoms, 200 k-points, bands at 111 k-points): 10 s on 16 vCPUs (AMD EPYC).", "r²SCAN single point with density of states (10 atoms, 100 k-points, 800-point k-mesh for the density of states): 10 s on 16 vCPUs (AMD EPYC).", "r²SCAN+SOC single point with density of states (10 atoms, 100 k-points, 800-point k-mesh for the density of states): 20 s on 16 vCPUs (AMD EPYC).", "Together these used 16 vCPU-minutes."]}}